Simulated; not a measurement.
{"formula": "Ba3Bi2(PO4)4", "space_group": "C2/c", "property": "refractive index and optical absorption", "method": {"name": "r²SCAN by independent particles, moved to HSE06's gap, without excitons, local fields, phonons or spin–orbit coupling", "program": "dft", "known_error": "In our tests on 54 crystals with direct gaps over 1.2 eV, it missed the refractive index measured below the gap by 3% on average, while Abbe numbers were about a quarter too high, and absorption near the edge was often only half the measured."}, "notes": ["If p, d or f levels of Bi form a band edge, spin–orbit coupling mixes them, which can brighten a weak or forbidden transition, though not one that parity forbids.", "The onsets share the error of HSE06's gap. In our tests on 56 compounds of Tl, Pb or Bi, HSE06 without spin–orbit coupling missed the measured gap by 0.5 eV on average, and was usually too wide.", "The remaining notes are on the crystal's structure and ground state.", "With spin–orbit coupling a gap in r²SCAN is usually too narrow, so it needn't be nearer the real one than the gap without."], "caution": "Some of these results are doubtful; see the notes after them.", "values": {"refractive_index_at_long_wavelengths": 1.8, "electronic_permittivity": 3.22, "refractive_index_at_589_nm": 1.82, "refractive_index_at_589_nm_by_polarisation": {"nearly perpendicular to the bc plane": 1.79, "at 3° from c": 1.83, "along b": 1.84}, "birefringence_at_long_wavelengths": 0.04, "birefringence_at_589_nm": 0.044, "abbe_number": 45, "onset_of_direct_absorption_at_1_per_μm_eV": 5.6, "onset_above_band_gap_eV": 0.06, "onset_of_direct_absorption_at_10_per_μm_eV": 5.77, "direct_absorption_at_589_nm_per_μm": 0, "efficiency_of_an_ideal_solar_cell_0.5_μm_thick_by_direct_absorption_percent": 0.0}, "structure": {"cell": {"a": 20.474, "b": 8.804, "c": 8.739, "beta": 109.99}, "sites": [["Ba", "4e", 0, 0.0548, 0.25], ["Ba", "8f", 0.2166, 0.0622, 0.7744], ["Bi", "8f", 0.0812, 0.4418, 0.6843], ["P", "8f", 0.1112, 0.2127, 0.9876], ["P", "8f", 0.1447, 0.3061, 0.4508], ["O", "8f", 0.0651, 0.319, 0.4031], ["O", "8f", 0.0737, 0.0889, 0.0467], ["O", "8f", 0.0795, 0.3736, -0.0034], ["O", "8f", 0.0949, 0.1934, 0.7987], ["O", "8f", 0.1695, 0.4263, 0.3517], ["O", "8f", 0.1733, 0.358, 0.6347], ["O", "8f", 0.1708, 0.1485, 0.4386], ["O", "8f", 0.1896, 0.2079, 0.0731]], "relaxed_in": "r²SCAN", "starting_structure": "a measured one from the Crystallography Open Database"}, "ground_state": {"method": "r²SCAN", "program": "dft", "energy_above_hull_meV_per_atom": 0, "magnetic_order": "none"}, "notes_on_the_results": {"notes": ["Every transition is moved up by 1.00 eV, which makes the least direct gap 5.54 eV, as in HSE06. That is also its band gap, to within 0.02 eV.", "The transition across r²SCAN's least direct gap, at Γ, is weak: its Kane energy 2|p|²/m is 0.13 eV, as a mean over polarisations. That is summed over the 2 transitions within about 0.03 eV of the lowest. The first transition at that point whose mean Kane energy is 1 eV or more lies 0.95 eV higher.", "The polarisations' onsets lie close together: their spread, from where one reaches 1 per μm to where all do, is 0.05 eV.", "Up to 13 eV, the mean ε₂, smoothed, has peaks of 2.9 at 7.6 eV, 3.4 at 8.2 eV, 3.0 at 8.9 eV and 3.0 at 11.8 eV.", "Spin–orbit coupling, which is left out, narrows the least direct gap by 0.79 eV, and may move the onsets by as much.", "The remaining notes are on the crystal's structure and ground state.", "The ground state's band edges weren't searched for again with spin–orbit coupling, so its gap with that may be too wide.", "Without spin–orbit coupling, a wide gap in r²SCAN of an oxide of Bi is typically within about 10% of the measured edge of absorption."]}, "run_times": {"this_property": ["HSE06 single point with band energies (50 atoms, 9 k-points, bands at 6 k-points): 81 s on 16 vCPUs (AMD EPYC).", "r²SCAN single point with independent-particle optics, 2 runs (50 atoms, 24 k-points): 40 s (1 k-point for the optics, 126 empty bands) and 15 min (185 empty bands) on 16 vCPUs (AMD EPYC).", "Together these used 4.6 vCPU-hours."]}}